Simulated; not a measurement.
{"step": "H2* → 2 H*", "covered_by": "N(CH3)2*, 3 in the cell, or 3.3 a nm²", "face": "CoAl(110)", "about": "Part of a network of reactions for the thermal atomic layer deposition of CoAl on itself. The slab was cut from the crystal at rev-vdW-DF2's lattice (a = 2.839 Å), and is 6.2 Å thick, with its lowest 50% of atoms held and Al and Co outermost. It's the face that NiAl and RhAl have lowest in rev-vdW-DF2, and its surface energy is 5% above that of CoAl's own lowest, (210), at the middle of the film's range of chemical potentials. In rev-vdW-DF2's tests of this slab with Cl, CO and an adatom, a finer k-mesh than the energies' moved an energy of adsorption by up to 0.02 eV (0.8%), a wider cell (where the site was the same) by 0.006 eV (0.3%), and more held layers by 0.04 eV (1.9%), where the percentages are of those energies' mean size. The clean slab has no moment in rev-vdW-DF2, but r²SCAN+rVV10 has a magnetic state that is 41 meV an atom lower, which isn't used.", "method": "Plane-wave PAW DFT in our DFT code. rev-vdW-DF2 made the structures and vibrations, from starts that learned potentials proposed, and r²SCAN+rVV10, optB88-vdW and RPBE are single points on those structures. optB88-vdW is close kin to rev-vdW-DF2, so their agreement shows little. RPBE has no dispersion, so it binds large fragments too weakly, to the slab and to each other. A star marks what is adsorbed. Energies are electronic, with no zero-point energy unless they say so. PET-MAD ran with D3 dispersion. The slab is Al32Co32, with its lowest 32 atoms held, in a cell of 0.91 nm² by 22.5 Å, with a dipole correction. Its k-mesh is 2×2 shifted for structures and 3×3 shifted for energies, which are extrapolated from a Gaussian smearing of 0.2 eV. Each energy had a search for lower electronic states. rev-vdW-DF2's also tested for a magnet, and the other methods have spin only where it found one. In a bond or a structure the slab's atoms are marked (s) and the layer's (l), and z is from the slab's highest atom under the layer alone. Atoms count as bonded within 1.22 times the sum of their covalent radii plus 0.1 Å, and hollows of different stacking aren't told apart. Wavenumbers are with the slab held still, so by the reduced mass the stretch of a bond to one of its atoms is too low, by up to about half where that atom is much the lighter. The layer is held still too, so the stretch of a heavy atom's bond to one of its light atoms can be several times too low. The layer's copies are spectators, and whatever the equation names is added to them. Every structure has that same count, which stay whole on the slab but are arranged anew, and its energy is taken against the layer alone, as its own search arranged it, which needn't be the lowest way. What is added can squeeze the spectators into the rest of a small cell, which can cost more than on a wide face at this coverage. Only a metal atom that is added, bare or in a complex, may bond to spectators, and not if one of its ligands is their like. Any other bond to one counts as another species, and so as another step. Whether such a layer would form, or last at a process's temperature, isn't tested here. Each reactant and product is at its lowest found, in a cell of its own with the whole layer. But H2* was sought by landing the free molecule, so a lower form may lie behind a barrier. A path may pass through such a form, and the values still count from the given one.", "the_layer_alone_in_rev-vdW-DF2": {"copies_by_their_bonds": {"N to 1 Al and 1 Co": 2, "H to 1 Co; N to 1 Al and 1 Co": 1}}, "search": "The learned potential PET-MAD began 18 scans and 40 guesses with the bonds half made, tried tops in 48 further arrangements of the spectators, and refined the lowest. DFT tried 3 of its lowest paths, and a lower one may exist. Moves between sites, of the spectators too, are taken to be faster than the step.", "known_errors": ["Against 15 barriers of small molecules on Ru, Rh, Ir and NiAl, derived from measurements (three are those of functionals that match molecular beams, one of them RPBE), the mean absolute error was 0.41 eV (46% of the mean size) in rev-vdW-DF2, 0.50 (55%) in r²SCAN+rVV10, 0.35 (39%) in optB88-vdW and 0.16 (18%) in RPBE. On average rev-vdW-DF2 put the 7 from the gas 0.56 eV (77%) too low, the 5 splittings on the surface 0.29 eV (31%) too low and the 3 recombinations 0.28 eV (22%) too high. In rev-vdW-DF2, 29 differences between them of over 0.2 eV (0.87 on average) were 58% off, and 86% had the right sign. So rev-vdW-DF2 missed our pass mark (0.2 eV and 25%, with differences under 50% off and 85% right in sign). RPBE met it. Trends between faces are barely tested. No measured case had a halogen, a precursor or a large ligand, or was on Mo or a silicide.", "That check is of clean faces. Among spectators only two values were checked, water's binding among O on Ru and CO's barrier to burning among O on Rh (with 0.44 of a layer, against the measured 0.5), and the mean absolute error was 0.18 eV (20% of the mean size) in rev-vdW-DF2, 0.33 (37%) in r²SCAN+rVV10, 0.18 (21%) in optB88-vdW and 0.27 (30%) in RPBE. These are too few for a pass.", "A lower arrangement may exist. A fragment that is no step's reactant has seldom had such a start.", "Of 161 random states and tops on covered faces, a search twice as long from another seed found one lower by over 0.1 eV for 29 (18%), by 1.12 eV at most, and only a higher one for 25. It found one for 1 of the 2 that had none.", "In 14 random cases with no spin in the narrower cells, VASP's r²SCAN+rVV10 gave the saddles' heights over their two ends within 0.008 eV of this program's on average (1.0% of their mean size), and 0.04 eV at worst."], "outcome": "The top is a saddle that was converged on DFT's forces, with a negative curvature along its mode. DFT relaxations from its two sides gave the structures before and after it. Those could stop at 0.05 eV/Å, so either may be a shelf and no true minimum. The saddle's mode hardly changes the reacting H–H distance, so it's mainly another motion, such as a turn, a slide or an approach to the slab.", "top_above_the_reactants_eV": {"covered": {"rev-vdW-DF2": 0.12, "r²SCAN+rVV10": 0.05, "optB88-vdW": 0.15, "RPBE": 0.22, "range": "0.17 eV, 126% of their mean size (0.10 eV without RPBE)"}}, "top_above_the_free_molecule_eV": {"covered": {"rev-vdW-DF2": 0.03, "r²SCAN+rVV10": -0.03, "optB88-vdW": 0.04, "RPBE": 0.23, "range": "0.26 eV, of values near zero (0.07 eV without RPBE)", "signs": "too near zero to tell"}, "clean": {"rev-vdW-DF2": 0.03, "r²SCAN+rVV10": -0.03, "optB88-vdW": 0.03, "RPBE": 0.15}}, "top_above_the_products_eV": {"covered": {"rev-vdW-DF2": 1.52, "r²SCAN+rVV10": 1.76, "optB88-vdW": 1.41, "RPBE": 1.43, "range": "0.35 eV, 23% of their mean size (0.35 eV without RPBE)"}, "clean": {"rev-vdW-DF2": 1.5, "r²SCAN+rVV10": 1.68, "optB88-vdW": 1.38, "RPBE": 1.35}}, "reaction_energy_eV": {"covered": {"rev-vdW-DF2": -1.4, "r²SCAN+rVV10": -1.71, "optB88-vdW": -1.26, "RPBE": -1.21, "range": "0.50 eV, 36% of their mean size (0.45 eV without RPBE)", "signs": "agree"}}, "rise_of_the_top_from_the_clean_face_eV": {"rev-vdW-DF2": 0.01, "r²SCAN+rVV10": 0.0, "optB88-vdW": 0.01, "RPBE": 0.07, "range": "0.07 eV, of values near zero (0.01 eV without RPBE)", "signs": "too near zero to tell"}, "rates": {"about": "By transition-state theory, at kT/h over the highest in free energy of the top and the two sides, with no tunnelling, diffusion or count of equivalent paths. Where two fragments meet, a constant is per site, and is to be multiplied by both coverages. The adsorbate's atoms vibrate harmonically on a rigid slab, with imaginary modes and those under 50 cm⁻¹ raised to that, which understates the entropy of what is loosely bound. They leave out the layer's own vibrations and the entropy of its arrangements.", "°C": [200, 300, 400], "forward": {"rev-vdW-DF2_zero_point_change_to_the_top_eV": -0.01, "rev-vdW-DF2_prefactor_over_the_top_at_300_°C_per_s": "9.1e+11", "log10_rate_constant_per_s": {"rev-vdW-DF2": [10.8, 11.0, 11.1], "r²SCAN+rVV10": [11.5, 11.6, 11.6], "optB88-vdW": [10.5, 10.7, 10.9], "RPBE": [9.7, 10.1, 10.4], "range": [1.8, 1.5, 1.2], "range_without_RPBE": [1.0, 0.9, 0.7]}}, "backward": {"rev-vdW-DF2_zero_point_change_to_the_top_eV": -0.01, "rev-vdW-DF2_prefactor_over_the_top_at_300_°C_per_s": "9.2e+13", "log10_rate_constant_per_s": {"rev-vdW-DF2": [-2.3, 0.7, 2.8], "r²SCAN+rVV10": [-4.9, -1.4, 1.0], "optB88-vdW": [-1.1, 1.7, 3.6], "RPBE": [-1.3, 1.5, 3.5], "range": [3.8, 3.1, 2.6], "range_without_RPBE": [3.8, 3.1, 2.6]}}, "from_the_gas": {"about": "Of an ideal gas that is trapped at every collision, and then either leaves or takes this step, on 15 sites a nm². It assumes a free way to where the path begins, which may be a ready hole in the layer, so the real chance may be orders of magnitude lower.", "collisions_per_site_and_s_at_10_Pa": [57000.0, 52000.0, 48000.0], "log10_chance_per_collision_if_the_way_in_is_free": {"rev-vdW-DF2": [-1.4, -1.2, -1.0], "r²SCAN+rVV10": [-0.7, -0.7, -0.6], "optB88-vdW": [-1.4, -1.2, -1.1], "RPBE": [-3.4, -2.8, -2.4], "range": [2.7, 2.1, 1.8], "range_without_RPBE": [0.7, 0.5, 0.5]}}}, "in_rev-vdW-DF2": {"apart": {"H2*": "it lies clear of the slab", "H*": "H to 2 Co"}, "along_the_path": {"before": {"eV_against_the_top_on_the_structures_mesh": -0.16, "parting_H1–H2_Å": 0.76, "bonded": "it lies clear of the slab"}, "top": {"eV_against_the_top_on_the_structures_mesh": 0.0, "parting_H1–H2_Å": 0.77, "bonded": "no bond to the slab"}, "after": {"eV_against_the_top_on_the_structures_mesh": -0.97, "parting_H1–H2_Å": 1.88, "bonded": "H to 1 Al and 1 Co (×2)"}}, "at_the_top": {"bonds_to_the_slab_Å": "none, and the nearest contact is 2.15 Å", "own_bonds_Å": {"H1–H2": 0.77}, "bader_charge_e": -0.05, "bader_charges_e": {"H1": -0.03, "H2": -0.02}, "work_function_eV": {"the_layer_alone": 3.53, "with_it": 3.41}, "wavenumbers_cm-1": "398i 151 225 255 391 3887", "to_the_nearest_spectators_Å": ["H1–H(l) 2.54", "H1–H(l) 2.66", "H2–H(l) 3.11"], "structure_Å": "H1 0.00 0.00 1.84; H2 -0.25 -0.50 2.37; H(l) 1.52 2.01 1.54; H(l) 2.63 -0.21 2.09; H(l) 1.97 -2.59 2.96"}}, "notes": ["On the clean face, the saddle's mode hardly changes the reacting H–H distance, so it's mainly another motion, such as a turn, a slide or an approach to the slab."], "run_times": ["a search for a fragment's layers with the learned potential PET-MAD (136 atoms): 5,329 s on 16 vCPUs (AMD EPYC).", "anneals by molecular dynamics, and relaxations with a learned potential, and not DFT (91 atoms): 145 s on one shared H100.", "relaxations with a learned potential, and not DFT (91 atoms): 1 s on one shared H100.", "rev-vdW-DF2 relaxation of a slab in our DFT code, 5 runs (91 atoms): 63 to 86 s each on 16 vCPUs (AMD EPYC, Intel Xeon).", "rev-vdW-DF2 single point on a slab in our DFT code, with a search for lower electronic states, 4 runs (91 to 93 atoms): 16 to 688 s each on 16 vCPUs (AMD EPYC, Intel Xeon).", "a search for a fragment's poses with the learned potential PET-MAD (66 atoms): 167 s on 16 vCPUs (AMD EPYC).", "a search for a step's saddles with the learned potential PET-MAD, 2 runs (66 to 93 atoms): 1,416 to 2,308 s each on 16 vCPUs (AMD EPYC, Intel Xeon).", "a search for a fragment's poses among spectators with the learned potential PET-MAD (93 atoms): 216 s on 16 vCPUs (Intel Xeon).", "rev-vdW-DF2 search for a saddle and its ends in our DFT code, with the learned potential PET-MAD choosing the steps (93 atoms): 1,643 s on 16 vCPUs (Intel Xeon).", "r²SCAN+rVV10 single point on a slab in our DFT code, with a search for lower electronic states, 2 runs (91 to 93 atoms): 79 to 104 s each on 16 vCPUs (AMD EPYC, Intel Xeon).", "optB88-vdW single point on a slab in our DFT code, with a search for lower electronic states, 2 runs (91 to 93 atoms): 56 to 107 s each on 16 vCPUs (Intel Xeon).", "RPBE single point on a slab in our DFT code, with a search for lower electronic states, 2 runs (91 to 93 atoms): 27 to 30 s each on 16 vCPUs (AMD EPYC).", "rev-vdW-DF2 force constants of an adsorbate by finite differences in our DFT code (93 atoms): 146 s on 16 vCPUs (AMD EPYC)."]}